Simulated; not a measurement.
{"formula": "GaAsO4", "space_group": "I4_1md", "property": "lattice thermal conductivity", "of": {"temperature_K": 600}, "method": {"name": "the phonons' Boltzmann equation with three-phonon, four-phonon and isotope scattering, and wave-like tunnelling between branches, on forces from r²SCAN", "program": "The DFT code, phono3py 4.13 and FourPhonon 1.3, with our own scripts for the force constants", "known_error": "In our test of r²SCAN near 300 K on 44 crystals that are bonded in three dimensions, it lay typically 13% above single crystals' measured values and 50% above polycrystals', and one in ten was off by a factor of 2."}, "notes": ["The crystal is taken as perfectly ordered, and any mixing of its elements on one kind of site, as in a solid solution, would usually lower the conductivity, and greatly if their masses differ widely.", "The conductivity is a mean over directions, for the perfect lattice as it is at 0 K, whether or not that survives to this temperature.", "The force constants were fitted to the forces in 118 randomly displaced supercells, with Born charges found by perturbation theory with r²SCAN.", "The strongest bonds set the cubic forces' share, which says little of a loosely held atom.", "The carriers' medians are weighted by the heat that each mode carries, and that of the free path needn't be the product of the other two. These medians follow whichever modes still carry the heat, so more scattering can raise them.", "Branches are counted from the lowest at each wavevector.", "The phonons' mesh has 686 wavevectors, and a listed mode's share of the heat is that of all its equivalent wavevectors together. The modes nearest Γ also stand for the longer waves that the mesh misses, so their shares, and those of the lowest frequencies, depend on the mesh.", "Tunnelling between branches is in the conductivity, and is left out of the shares of the heat and of the medians.", "An element's sites are numbered in the order in which the structure lists them.", "Wavevectors q are in the reciprocal axes of the conventional cell.", "The remaining notes are on the crystal's structure and ground state.", "The gap in r²SCAN is typically 20 to 30% too narrow, by our tests."], "caution": "The crystal's structure or ground state is in some doubt; see the notes after the results.", "values": {"conductivity_W_per_m_K": 6.9, "conductivity_by_axis_W_per_m_K": {"a": 5.8, "b": 5.8, "c": 9.0}, "isotopically_pure_conductivity_W_per_m_K": 6.9, "conductivity_in_100_nm_grains_W_per_m_K": 5.4, "conductivity_by_axis_within_one_100_nm_grain_W_per_m_K": {"a": 4.6, "b": 4.6, "c": 7.0}, "frequency_below_which_heat_is_carried_in_100_nm_grains_cm-1": {"50%": 127, "90%": 335}, "percent_of_heat_by_the_lowest_three_branches_in_100_nm_grains": 60, "lattice_thermal_diffusivity_mm2_per_s": 1.8, "isochoric_heat_capacity_MJ_per_m3_K": 3.91, "heat_carriers": {"median_free_path_nm": 13, "median_speed_km_per_s": 4.1, "median_lifetime_ps": 2.8, "percent_of_heat_capacity_that_carries_half_the_heat": 1.1}, "frequency_below_which_heat_is_carried_cm-1": {"50%": 105, "90%": 284}, "percent_of_heat_by_frequency_cm-1": {"0 to 50": 20, "50 to 100": 27, "100 to 150": 20, "150 to 200": 10, "200 to 250": 9, "250 to 300": 4, "300 to 350": 3, "350 to 400": 3, "over 400": 4}, "percent_of_heat_by_branch": {"1": 30, "2": 21, "3": 18, "4": 1, "5": 4, "6": 4, "7 to 36": 22}, "modes_that_carry_the_most_heat": [{"branch": 2, "at": "q = (1/7, 0, 0)", "equivalent_wavevectors": 4, "frequency_cm-1": 35, "speed_km_per_s": 4.6, "lifetime_ps": 37, "percent_of_heat": 4.9}, {"branch": 1, "at": "q = (1/7, 0, 0)", "equivalent_wavevectors": 4, "frequency_cm-1": 22, "speed_km_per_s": 2.9, "lifetime_ps": 87, "percent_of_heat": 4.7}, {"branch": 3, "at": "q = (1/7, 0, 1/7)", "equivalent_wavevectors": 8, "frequency_cm-1": 95, "speed_km_per_s": 8.3, "lifetime_ps": 5.3, "percent_of_heat": 4.2}, {"branch": 3, "at": "q = (0, 0, 1/7)", "equivalent_wavevectors": 2, "frequency_cm-1": 75, "speed_km_per_s": 9.0, "lifetime_ps": 14, "percent_of_heat": 4.1}, {"branch": 1, "at": "q = (1/7, 0, 1/7)", "equivalent_wavevectors": 8, "frequency_cm-1": 43, "speed_km_per_s": 4.1, "lifetime_ps": 20, "percent_of_heat": 3.8}, {"branch": 3, "at": "q = (1/7, 1/7, 1/7)", "equivalent_wavevectors": 8, "frequency_cm-1": 105, "speed_km_per_s": 7.9, "lifetime_ps": 4.5, "percent_of_heat": 2.8}, {"branch": 2, "at": "q = (0, 0, 1/7)", "equivalent_wavevectors": 2, "frequency_cm-1": 37, "speed_km_per_s": 4.5, "lifetime_ps": 30, "percent_of_heat": 2.1}, {"branch": 1, "at": "q = (0, 0, 1/7)", "equivalent_wavevectors": 2, "frequency_cm-1": 37, "speed_km_per_s": 4.5, "lifetime_ps": 30, "percent_of_heat": 2.1}], "heat_capacity_weighted_anharmonic_linewidth_percent_of_frequency": 3.6, "cubic_forces_at_classical_thermal_displacements_percent_of_harmonic": 15, "four_phonon_percent_of_heat_carrying_phonons_scattering": 10, "tunnelling_percent_of_conductivity": 13}, "structure": {"cell": {"a": 6.282, "c": 5.801}, "sites": [["Ga", "4a", 0, 0, 0], ["As", "4a", 0, 0, 0.4821], ["O", "8b", 0, 0.1904, 0.7291], ["O", "8b", 0, 0.1931, 0.2603]], "relaxed_in": "r²SCAN", "starting_structure": "a calculated one from the Open Quantum Materials Database"}, "ground_state": {"method": "r²SCAN", "program": "dft", "energy_above_hull_meV_per_atom": 54, "magnetic_order": "none"}, "notes_on_the_results": {"notes": ["The conductivity would be 10% higher without four-phonon scattering, and 1% higher in the relaxation-time approximation.", "Our own correction for the longest sound waves, which phono3py's mesh samples poorly, gives 12% of the conductivity.", "The grains' walls are taken to scatter every phonon. The conductivity in grains includes 0.89 W/(m K) of tunnelling, which was calculated again with the walls' scattering added to the modes' widths. The values by axis within one grain include tunnelling.", "Tunnelling isn't calculated again for the mean values without four-phonon scattering and with one isotope of each element, but is held at 0.89 W/(m K).", "By the fitted force constants, the lowest optical mode at Γ is 143 cm⁻¹, moving the atoms mostly perpendicular to c, with 100% of its kinetic energy on O (52% on O2 and 48% on O1); and the lowest mode of the waves that double the cell, at the zone-boundary point q = (0, 0, 1), is 112 cm⁻¹, moving the atoms mostly perpendicular to c, with 46% of its kinetic energy on As and 45% on Ga. A mode can be low because its atoms are heavy, so these shares needn't show which atom is held most loosely.", "A separate calculation of its harmonic spectrum, by frozen waves, found no imaginary mode at its own wavevectors.", "The remaining notes are on the crystal's structure and ground state.", "The crystal lies 54 meV per atom above another structure of this formula, a measured one (COD 1518033) in space group P3_121."]}, "run_times": {"this_property": ["Drawing of randomly displaced supercells: 2 s on 4 vCPUs (AMD EPYC).", "r²SCAN single point, 62 runs: from 5 s (60 atoms, 2×2×2 k-mesh) to 31 s (60 atoms, 12 k-points) on 16 vCPUs, summing to 9.8 min.", "r²SCAN single point, 60 runs: from 7 s (36 atoms, 12 k-points) to 28 s (48 atoms, 12 k-points) on 4 vCPUs, summing to 13 min.", "r²SCAN DFPT permittivity and Born charges with their ground state (12 atoms, 192 k-points, further k-points of its own for the field's response): 21 s on 16 vCPUs (AMD EPYC).", "phono3py and FourPhonon, phonon Boltzmann transport with three-phonon scattering and randomly sampled four-phonon processes, after a fit of force constants to given forces (12 atoms, 686 three-phonon q-points): 3.5 min on 16 vCPUs (Intel Xeon).", "Together these used 4.5 vCPU-hours."]}}